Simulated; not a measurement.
{"formula": "Gd2RuO6", "space_group": "C2/c", "property": "dielectric response", "method": {"name": "r²SCAN finite displacements for the vibrations and the Born charges, by forces and Berry phases, and HSE06 perturbation theory for the electronic permittivity, at 0 K, in its magnetic order and averaged over that order's domains", "program": "dft", "known_error": "In our tests of this method on magnetic insulators in which HSE06 gave a value, most of them with a U, the electronic permittivity was typically 5% from the measured one (12 crystals, whose mean errors reached 10%), and the static one typically 7% (15, many measured at room temperature, whose mean errors reached 21%), but no tested crystal had a moment on a 4d or 5d metal."}, "notes": ["Perturbation theory here doesn't take r²SCAN with spin, so the electronic permittivity is HSE06's, on the same structure.", "The indices and the reflectance, at normal incidence, hold well below the gap and above the vibrations, and the polarisability is by Clausius and Mossotti's relation. A single permittivity is a mean over directions, and the single index and the reflectance follow from the mean electronic permittivity. The principal indices are listed lowest first, and the birefringence is their spread.", "Tensors have x along a and y in the plane of a and b, and a Born tensor is that of the atom at its site's listed position, with a row for each direction of the field. An element's sites are numbered in the structure's order.", "The listed frequencies are harmonic, at Γ and transverse, with each degenerate set given once. Stability away from Γ wasn't calculated.", "The remaining notes are on the crystal's structure and ground state.", "r²SCAN can choose the wrong magnetic order, or give one to a crystal that really has none."], "caution": "Some of these results are doubtful; see the notes after them.", "structure": {"cell": {"a": 16.333, "b": 11.218, "c": 5.443, "beta": 108.43}, "sites": [["Gd", "4e", 0, 0.1074, 0.25], ["Gd", "4e", 0, 0.6333, 0.25], ["Gd", "8f", 0.176, 0.1099, 0.8749], ["Ru", "8f", 0.1506, 0.3523, 0.45], ["O", "8f", 0.0738, 0.2362, 0.5872], ["O", "8f", 0.0782, 0.4646, 0.4865], ["O", "8f", 0.0929, 0.0184, 0.0716], ["O", "8f", 0.1066, 0.2797, 0.1425], ["O", "8f", 0.2298, 0.2964, 0.7378], ["O", "8f", 0.2313, 0.4476, 0.3702]], "relaxed_in": "r²SCAN", "starting_structure": "a guess, made by putting other elements into another crystal's structure, and relaxing or resizing it with learned potentials"}, "values": {"static_permittivity": 18.4, "electronic_permittivity": 4.8, "ionic_permittivity": 13.6, "refractive_index": 2.19, "principal_refractive_indices": [2.131, 2.183, 2.26], "birefringence": 0.129, "reflectance_below_the_gap": 0.139, "electronic_polarisability_Å3_per_formula_unit": 15.8, "static_permittivity_tensor": [[22.8, 0, 0.4], [0, 14.8, 0], [0.4, 0, 17.5]], "electronic_permittivity_tensor": [[5.11, 0, -0.02], [0, 4.54, 0], [-0.02, 0, 4.77]], "born_charges_e": [{"site": "Gd1", "mean": 4.35, "tensor": [[4.84, 0, 0.5], [0, 4.45, 0], [0.66, 0, 3.76]]}, {"site": "Gd2", "mean": 4.52, "tensor": [[5.3, 0, -0.34], [0, 3.47, 0], [-0.04, 0, 4.79]]}, {"site": "Gd3", "mean": 4.44, "tensor": [[4.25, -0.33, 0.16], [0.23, 4.44, -0.94], [-0.61, 0.2, 4.63]]}, {"site": "Ru", "mean": 4.49, "tensor": [[5.22, 0.27, -0.41], [0.51, 4.02, -0.35], [0.23, -0.21, 4.23]]}, {"site": "O1", "mean": -2.59, "tensor": [[-2.81, 0.09, 0.18], [-0.03, -2.74, 0.05], [0.13, -0.05, -2.22]]}, {"site": "O2", "mean": -1.84, "tensor": [[-2.55, 1.3, 0.33], [0.94, -2.01, 0.14], [0.24, 0.11, -0.97]]}, {"site": "O3", "mean": -2.89, "tensor": [[-3.38, 0.02, 0.15], [0.02, -2.62, 0.14], [0.33, 0.11, -2.67]]}, {"site": "O4", "mean": -1.93, "tensor": [[-1.28, -0.16, -0.39], [-0.03, -1.42, -0.67], [-0.46, -0.56, -3.09]]}, {"site": "O5", "mean": -1.96, "tensor": [[-1.47, 0.34, -0.67], [0.3, -1.59, 0.78], [-0.81, 0.44, -2.84]]}, {"site": "O6", "mean": -2.15, "tensor": [[-3.06, -0.89, 0.58], [-1.23, -2.04, 0.03], [0.65, 0.1, -1.35]]}], "infrared_active_frequencies_cm-1": [77, 83, 89, 97, 99, 118, 126, 135, 135, 144, 147, 150, 163, 164, 191, 197, 198, 208, 220, 227, 249, 274, 281, 285, 312, 315, 315, 319, 346, 348, 358, 365, 382, 383, 406, 418, 420, 457, 471, 480, 490, 542, 584, 651, 685, 720, 731, 735, 746, 775, 783], "permittivity_that_each_adds": [0.35, 0.01, 0.47, 0.09, 0.02, 0.02, 1.22, 0.75, 2.3, 0.15, 0.48, 0.54, 0.74, 0.35, 0.26, 0.03, 0.25, 0.06, 0.0, 0.01, 0.07, 0.01, 0.52, 0.43, 0.33, 0.78, 0.35, 0.0, 0.44, 0.0, 0.19, 0.13, 0.28, 0.29, 0.23, 0.0, 0.19, 0.12, 0.03, 0.33, 0.03, 0.02, 0.0, 0.06, 0.17, 0.08, 0.11, 0.24, 0.02, 0.01, 0.03], "other_optical_frequencies_cm-1": [72, 79, 93, 96, 96, 105, 111, 118, 122, 130, 135, 136, 149, 161, 168, 174, 175, 190, 205, 207, 216, 240, 243, 266, 283, 287, 299, 309, 329, 340, 347, 357, 363, 372, 373, 387, 391, 406, 411, 417, 458, 470, 482, 497, 559, 563, 650, 667, 718, 726, 760, 776, 797, 830], "highest_polar_longitudinal_frequency_cm-1": 817}, "ground_state": {"method": "r²SCAN", "program": "dft", "energy_above_hull_meV_per_atom": 15, "magnetic_order": "antiferromagnetic", "kind_of_order_is_decided_in_this_method": false}, "notes_on_the_results": {"notes": ["Of the 13.6 that the ions add to the mean permittivity, 2.30 comes from the vibration at 135 cm⁻¹ (kinetic energy 39% O, 31% Ru and 30% Gd) and 1.22 from that at 126 cm⁻¹ (74% Gd and 18% O). The lowest vibration that adds 0.1 or more is at 77 cm⁻¹ (68% Gd, 19% Ru and 13% O), and adds 0.35. The polar vibrations' mean frequency, weighted by what each adds and taken over inverse squares, is 160 cm⁻¹.", "The lowest optical vibration's kinetic energy is 84% Gd, and the highest one's 87% O and 13% Ru.", "Where the gap without exact exchange is narrow or closed, as it is here, HSE06's electronic permittivity can be far off.", "The structure's symmetry forbids piezoelectricity.", "For comparison, the crystal was relaxed again and calculated wholly in PBEsol, with a U of 3.5 eV on Ru. Its volume there is 2.2% smaller. Its gap on the k-mesh is then 0.91 eV. That gives a mean electronic permittivity of 6.64 and a static one of 20.9, with the lowest vibration at 71 cm⁻¹. That relaxation, and any run in PBEsol with phonons or Berry phases, count in this record's times, but not in its values.", "The remaining notes are on the crystal's structure and ground state.", "The magnetic order is undecided, since the lowest states are too close to rank with confidence.", "Without a U, the gap in r²SCAN of a compound with moments on an open d shell can be several times too narrow.", "The ground state leaves out spin–orbit coupling, which is strong on Ru, and can change or remove the moments, and with them the order and any gap."]}, "run_times": {"this_property": ["r²SCAN finite-difference Γ-point phonons with their ground state (72 atoms, 24 k-points, spin-polarised): 5.9 h on 16 vCPUs (Intel Xeon).", "r²SCAN single point with Berry-phase polarisation, 109 runs (72 atoms, 4×4×4 k-mesh, spin-polarised): 3.6 to 18 min each on 16 vCPUs, summing to 17 h.", "HSE06 single point (72 atoms, 12 k-points, spin-polarised): 5.0 min on 16 vCPUs (Intel Xeon).", "HSE06 DFPT permittivity and Born charges with their ground state (72 atoms, 12 k-points, further k-points of its own for the field's response, spin-polarised): 1.8 h on 32 vCPUs (Intel Xeon).", "PBEsol+U single point, 4 runs (72 atoms, spin-polarised): from 30 s (12 k-points) to 2.6 min (4×4×4 k-mesh) on 16 vCPUs (Intel Xeon), summing to 6.3 min.", "PBEsol+U search for the lowest filling of the orbitals (72 atoms, 4 k-points, spin-polarised, light settings): 6.3 min on 16 vCPUs (Intel Xeon).", "PBEsol+U relaxation (72 atoms, 24 k-points, spin-polarised, 9 steps): 66 s on 16 vCPUs (AMD EPYC).", "PBEsol+U single point with band energies, 2 runs (72 atoms, 48 k-points, spin-polarised): 2.8 min (bands at 38 k-points) and 13 min (bands at 105 k-points) on 16 vCPUs (Intel Xeon).", "PBEsol+U DFPT Γ-point phonons, permittivity and Born charges with their ground state (72 atoms, 36 k-points, further k-points of its own for the field's response, spin-polarised): 8.7 h on 16 vCPUs (Intel Xeon).", "Together these used 564 vCPU-hours."]}}